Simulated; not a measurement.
{"formula": "Li2La3AmSb2O12", "space_group": "P1", "property": "Mössbauer parameters", "of": {"nucleus": "121Sb"}, "method": {"name": "r²SCAN", "program": "dft", "known_error": "In our tests its isomer shifts missed 16 measured ones by 0.5 mm/s on average, and its quadrupole couplings missed 83 measured ones of various elements, three of them Sb's, by 10% in the median."}, "notes": ["The parameters are for atoms at rest. Velocities are for the γ ray of 37.13 keV. The coupling is eQVzz, for the ground level's tabulated quadrupole moment Q of −543 mb (Stone, IAEA, INDC(NDS)-0833, 2021). A site's number counts its element's sites in the structure's order.", "The hyperfine field rests on the calculated magnetic order, leaves out its orbital and dipolar parts, and isn't given as a value. At Sb in Pd₂MnSb it was 15% too large (Phys. Rev. C 13, OSTI 7362589).", "The isomer shift is against InSb, from the density at the nucleus by a straight line that is fitted to the measured shifts of 16 sites. In our tests that line put InSb itself at +0.47 mm/s, and not at zero. How well it ranks similar crystals hasn't been tested.", "Spin–orbit coupling is left out, which can move the gradients at and beside Am and Sb. In our tests it moved some heavy elements' by next to nothing, and Bi's in Bi₂Se₃ by over half.", "The gradients are those of the magnetic state, whose order, uneven filling of the orbitals or slight distortion can give a site a gradient or an asymmetry that the structure's symmetry forbids.", "The remaining notes are on the crystal's structure and ground state.", "Nearly all the compounds of Am from which the hull is built are copies of like elements' compounds, so a missing competing phase is likelier than usual.", "A partly filled 5f shell has several states in r²SCAN, and a calculation can end in one that is up to 0.1 eV per atom above the lowest, with another gap and another ranking of the magnetic orders. In our tests against measurement, r²SCAN bound trivalent americium too weakly, by about 0.8 eV for each Am atom, and tetravalent by 0.4. So it can make americium divalent where it really isn't.", "The ground state's moments on americium are the spins alone, without the orbital moments that spin–orbit coupling brings. In trivalent americium, the usual kind, the orbital moment cancels the spin, so americium may really have no moment.", "r²SCAN puts the filled 5f levels of americium too high and the empty ones too low, so the real gap may be much wider than r²SCAN's, as it was by 1.5 to 2 eV in our tests of three dioxides.", "The ground state's two gaps alone don't show whether spin–orbit coupling has inverted the bands.", "With spin–orbit coupling a gap in r²SCAN is usually too narrow, unless the bands are inverted, so it needn't be nearer the real one than the gap without.", "r²SCAN can choose the wrong magnetic order, or give one to a crystal that really has none."], "caution": "The crystal's structure or ground state is in some doubt; see the notes after the results.", "structure": {"cell": {"a": 5.598, "b": 5.74, "c": 7.943, "alpha": 89.97, "beta": 90.34, "gamma": 90.42}, "sites": [["Li", "1a", 0, 0, 0], ["Li", "1a", 0.496, 0.5021, 0.5064], ["La", "1a", 0.009, 0.5498, 0.2518], ["La", "1a", 0.4884, 0.0486, 0.2535], ["La", "1a", 0.9881, 0.454, 0.7542], ["Am", "1a", 0.5067, 0.9504, 0.7517], ["Sb", "1a", -0.0006, 0.001, 0.5053], ["Sb", "1a", 0.498, 0.5005, 1.0012], ["O", "1a", 0.098, 0.0294, 0.745], ["O", "1a", 0.1866, 0.2883, 0.4551], ["O", "1a", 0.2094, 0.3098, 0.0469], ["O", "1a", 0.2865, 0.8099, 0.4621], ["O", "1a", 0.3095, 0.7868, 0.0478], ["O", "1a", 0.4125, 0.5324, 0.7604], ["O", "1a", 0.5857, 0.4738, 0.2433], ["O", "1a", 0.6827, 0.2119, 0.952], ["O", "1a", 0.7102, 0.1877, 0.5526], ["O", "1a", 0.7855, 0.6941, 0.9593], ["O", "1a", 0.8073, 0.7167, 0.5532], ["O", "1a", 0.912, 0.9753, 0.2633]], "relaxed_in": "r²SCAN", "starting_structure": "a guess, made by putting other elements into another crystal's structure, with its cell estimated from like compounds, by learned potentials and a fit to DFT's volumes"}, "values": {"sites": {"Sb1": {"isomer_shift_mm_per_s": 8.06, "quadrupole_coupling_mm_per_s": -0.48, "Vzz_1e21_V_per_m2": 1.11, "asymmetry": 0.29, "Vzz_axis": "at 41° to its shortest bond (to O)", "contact_hyperfine_field_T": null}, "Sb2": {"isomer_shift_mm_per_s": 8.08, "quadrupole_coupling_mm_per_s": 0.96, "Vzz_1e21_V_per_m2": -2.19, "asymmetry": 0.7, "Vzz_axis": "at 26° to its shortest bond (to O)", "contact_hyperfine_field_T": null}}, "mean_isomer_shift_mm_per_s": 8.07}, "ground_state": {"method": "r²SCAN", "program": "dft", "energy_above_hull_meV_per_atom": 14, "magnetic_order": "ferromagnetic", "kind_of_order_is_decided_in_this_method": false}, "notes_on_the_results": {"notes": ["At Sb1 the calculation gives a contact hyperfine field of +5.9 T, counted as positive along the crystal's net spin moment.", "At Sb2 the calculation gives a contact hyperfine field of +3.9 T, counted as positive along the crystal's net spin moment.", "By Löwdin's projections, Sb1's valence shell holds 0.95 s and 1.82 p electrons, of which the p orbital along the axis of Vzz holds 0.60 electrons, and the two across it 0.61 each on average; Sb2's valence shell holds 0.95 s and 1.82 p electrons, of which the p orbital along the axis of Vzz holds 0.61 electrons, and the two across it 0.61 each on average. These counts move charge from anions to cations, so they compare only between sites with like neighbours, and to about 0.03 electron. In our tests an imbalance of under 0.2 electron followed the gradient poorly. In a few test crystals an s electron was worth about −19 mm/s of shift, and a p electron +1.", "The remaining notes are on the crystal's structure and ground state.", "The magnetic order is undecided, since the lowest states are too close to rank with confidence."]}, "run_times": {"this_property": ["r²SCAN single point with electric field gradients (20 atoms, 160 k-points, spin-polarised): 2.4 min on 16 vCPUs (Intel Xeon).", "r²SCAN single point (20 atoms, 160 k-points, spin-polarised): 2.9 min on 16 vCPUs (Intel Xeon).", "Together these used 84 vCPU-minutes."]}}